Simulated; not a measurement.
{"formula": "MoRh6Zn5", "space_group": "Cmmm", "property": "orbital make-up of the electronic states", "method": {"name": "r²SCAN, with Löwdin's projections of the states", "program": "our DFT code", "known_error": "In our tests on 61 crystals, our DFT code and VASP agreed within 0.05 eV on a centre and 1 point on a share nine times in ten, but another choice of orbitals often changes a share by 10 to 60% of itself, and typically moves a centre by 0.1 eV, or by 0.3 for an early metal's d and 0.7 for a metal's p."}, "notes": ["Our DFT code projects the states on free atoms' orbitals, made orthogonal by Löwdin's method, and our own script averages over energy, so counts and shares are approximate.", "A shell's centre is the mean energy of the middle 80% of its filled states, over all its element's atoms, and its marks are the means around their 10% and 90% points. Its count includes its share of the bonds, so a formally empty shell has one too.", "In our tests against measurement (in arXiv:1505.05245 and arXiv:2007.11150), r²SCAN put the d states of Zn and Cd 1.6 to 3.2 eV too high.", "Energies are from the Fermi level, and states are counted down to −12 eV, or −17 for Mo 4d and Zn 3d. A shell may have gaps between its marks, so its centre is a mean and needn't be a level. Weight in a distant band can pull a mark far out, and the centre too.", "Densities of states are of both spins, and are converged to about 5%, except beside narrow peaks and in dips. Those at the Fermi level are averaged over about 0.1 eV, so beside a steep edge they take in its tail.", "The rest of the states lies in shells that aren't named, such as most elements' outer s, or in no orbital, as between the atoms. Most metals' empty p shells aren't projected on, so their neighbours' counts and shares take in part of that weight."], "structure": {"cell": {"a": 4.263, "b": 12.733, "c": 6}, "sites": [["Mo", "2a", 0, 0, 0], ["Rh", "4l", 0, 0.5, 0.2501], ["Rh", "8n", 0, 0.1645, 0.2507], ["Zn", "2d", 0, 0, 0.5], ["Zn", "4i", 0, 0.3313, 0], ["Zn", "4j", 0, 0.3328, 0.5]], "relaxed_in": "r²SCAN", "starting_structure": "a guess, made by putting other elements into another crystal's structure, and relaxing or resizing it with learned potentials"}, "values": {"filled_shells": {"Mo 4d": {"electrons_per_atom": 5.0, "centre_eV": -3.8, "lower_mark_eV": -5.9, "upper_mark_eV": -1.2}, "Rh 4d": {"electrons_per_atom": 8.6, "centre_eV": -2.53, "lower_mark_eV": -5.2, "upper_mark_eV": -0.9}, "Zn 3d": {"electrons_per_atom": 10.0, "centre_eV": -6.99, "lower_mark_eV": -7.3, "upper_mark_eV": -6.0}}, "states_at_the_fermi_level_per_eV_per_atom": 0.35, "mean_states_per_eV_per_atom_in_ranges_from_the_fermi_level": {"−1.5 to 0 eV": 0.9, "−0.3 to 0 eV": 0.44, "0 to 0.3 eV": 0.25, "0 to 1.5 eV": 0.55}, "shares_at_the_fermi_level_percent": {"Rh 4d": 67, "Mo 4d": 12, "Zn 3d": 2, "the rest": 19}, "states_at_the_fermi_level_per_eV_per_atom_of_its_element": {"Mo 4d": 0.49, "Rh 4d": 0.47, "Zn 3d": 0.014}}, "ground_state": {"method": "r²SCAN", "program": "our DFT code", "energy_above_hull_meV_per_atom": 0, "magnetic_order": "none"}, "notes_on_the_results": {"notes": ["Within 1.5 eV of the Fermi level the density of states, per eV and atom and averaged over about 0.1 eV, is highest (1.45) at −1.00 eV. Within 1.5 eV of the Fermi level it is lowest (0.22) at +0.30 eV."]}, "run_times": {"this_property": ["Our DFT code, r²SCAN single point with density of states (12 atoms, 486 k-points, 2,816-point k-mesh for the density of states): 48 s on 16 vCPUs (AMD EPYC)."]}}